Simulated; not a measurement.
{"formula": "La2RuGa", "space_group": "P2_1/m", "property": "relaxed structure and formation energy", "method": {"name": "r²SCAN", "program": "dft", "known_error": "On alloys and other crystals with few anions or none in our tests, it missed measured formation enthalpies by 0.05 eV per atom and volumes by 1.5% on average. Its competing phases and elements may have used any of our builds. Put on one zero, their energies agreed within 0.13 meV per atom in nine of ten, but about one magnetic run in fifty ended in another state."}, "notes": ["A learned potential took the relaxation's first steps, and DFT finished it. No distortion of lower symmetry was looked for, except any that an order of spins or orbitals brings, so the crystal may be unstable against one.", "The hull is built from a list of measured and predicted phases of these elements, in the same method. Most of those were relaxed by a learned potential and then loosely by DFT, which in a few left the potential's cell as it was.", "In our tests the cohesive energies of 22 transition metals missed by 0.4 eV per atom on average, and a compound carries its elements' errors in proportion.", "The states at the Fermi level are averaged over about 0.1 eV.", "A label such as La1 counts that element's sites, in the structure's order.", "The formation energy is relative to double hcp La, hcp Ru and α-Ga.", "Our list of phases has no other structure of this formula, so none was compared."], "structure": {"cell": {"a": 6.315, "b": 3.905, "c": 8.903, "beta": 110.62}, "sites": [["La", "2e", 0.2144, 0.25, 0.4074], ["La", "2e", 0.2273, 0.25, 0.9531], ["Ru", "2e", 0.6758, 0.25, 0.7858], ["Ga", "2e", 0.6244, 0.25, 0.2843]], "relaxed_in": "r²SCAN", "before_relaxation": {"source": "a calculated one from the Alexandria database", "space_group": "P2_1/m", "cell": {"a": 6.317, "b": 3.935, "c": 8.905, "beta": 110.7}, "sites": [["La", "2e", 0.2142, 0.25, 0.4084], ["La", "2e", 0.2247, 0.25, 0.9519], ["Ru", "2e", 0.6765, 0.25, 0.7869], ["Ga", "2e", 0.6279, 0.25, 0.2848]]}}, "values": {"formation_energy_eV_per_atom": -0.476, "energy_above_hull_meV_per_atom": 78, "cohesive_energy_eV_per_atom": 4.73, "band_gap_eV": 0.0, "states_at_fermi_level_per_eV_per_atom": 0.78, "unenhanced_sommerfeld_coefficient_mJ_per_K2_per_mol_of_atoms": 1.85, "density_g_per_cm3": 7.25, "volume_Å3_per_atom": 25.69, "magnetic_order": "none", "dimensions_of_bonding": 3, "is_polar": false, "nearest_neighbours_Å": {"Ru–Ga": 2.64, "La–Ru": 2.84}, "neighbours": {"La1": "3 Ru (2 at 2.84 and 1 at 3.60 Å), 4 Ga (1 at 3.15, 2 at 3.23 and 1 at 3.49 Å) and 6 La (2 at 3.91, 2 at 3.92 and 2 at 3.95 Å)", "La2": "4 Ru (2 at 2.93, 1 at 3.27 and 1 at 3.63 Å), 3 Ga (1 at 3.13 and 2 at 3.25 Å) and 8 La at 3.79 to 3.95 Å", "Ru": "2 Ga at 2.64 Å and 7 La at 2.84 to 3.63 Å", "Ga": "2 Ru at 2.64 Å (95° apart) and 7 La at 3.13 to 3.49 Å"}, "shortest_distances_of_other_pairs_Å": {"Ru–Ru": 3.91, "Ga–Ga": 3.91}, "lowest_mixture_of_other_formulas": [{"formula": "La5Ru3Ga2", "space_group": "I2_13", "share_of_atoms": 0.833, "formation_energy_eV_per_atom": -0.526, "structure_is_by_analogy": true}, {"formula": "LaGa", "space_group": "Cmcm", "share_of_atoms": 0.167, "formation_energy_eV_per_atom": -0.69, "structure_is_from": "the Materials Project"}], "energy_above_that_mixture_meV_per_atom": 78}, "notes_on_the_results": {"notes": ["No lower state came from starting with parallel or opposed spins."]}, "run_times": {"relaxation_and_ground_state": ["The learned potential PET-MAD, first guess at the structure, which DFT may not use (8 atoms): 10 s on 4 vCPUs (AMD EPYC).", "r²SCAN single point, 15 runs (8 atoms): from 16 s (168 k-points, light settings) to 78 s (168 k-points, spin-polarised, light settings) on 4 vCPUs (Intel Xeon), summing to 11 min.", "r²SCAN single point, 3 runs: from 7 s (8 atoms, 432 k-points) to 32 s (16 atoms, 84 k-points, spin-polarised, light settings) on 16 vCPUs, summing to 70 s.", "r²SCAN relaxation (8 atoms, 200 k-points, 5 steps): 18 s on 16 vCPUs (Intel Xeon).", "r²SCAN single point with band energies (8 atoms, 240 k-points, bands at 311 k-points): 8 s on 16 vCPUs (AMD EPYC).", "Together these used 70 vCPU-minutes."]}}